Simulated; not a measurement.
{"formula": "Nb14AlSn", "space_group": "P4/mmm", "property": "electric field gradients and quadrupole couplings", "method": {"name": "r²SCAN", "program": "dft", "known_error": "In our tests on 74 crystals, 83 quadrupole couplings of various elements lay typically 10% from the measured ones, and within 25% four times in five, though small ones can be far off."}, "notes": ["The gradients are for atoms at rest. Vzz is the tensor's principal value of largest size. A coupling is the size of eQVzz/h, for the isotope's tabulated quadrupole moment Q (Stone, IAEA, INDC(NDS)-0833, 2021). A site's number counts its element's sites in the structure's order.", "Spin–orbit coupling is left out, which can move the gradients at and beside Sn. In our tests it moved some heavy elements' by next to nothing, and Bi's in Bi₂Se₃ by over half."], "caution": "Some of these results are doubtful; see the notes after them.", "structure": {"cell": {"a": 6.632, "c": 6.597}, "sites": [["Nb", "1a", 0, 0, 0], ["Nb", "1c", 0.5, 0.5, 0], ["Nb", "2e", 0, 0.5, 0.5], ["Nb", "2f", 0, 0.5, 0], ["Nb", "8r", 0.2464, 0.2464, 0.2402], ["Al", "1b", 0, 0, 0.5], ["Sn", "1d", 0.5, 0.5, 0.5]], "relaxed_in": "r²SCAN", "starting_structure": "a calculated one from the Alexandria database"}, "values": {"sites": {"Nb1": {"Vzz_1e21_V_per_m2": 6.11, "asymmetry": 0.0, "isotope": "93Nb", "quadrupole_coupling_size_MHz": 47.3, "highest_NQR_line_MHz": 7.88}, "Nb2": {"Vzz_1e21_V_per_m2": 10.1, "asymmetry": 0.0, "isotope": "93Nb", "quadrupole_coupling_size_MHz": 77.9, "highest_NQR_line_MHz": 13.0}, "Nb3": {"Vzz_1e21_V_per_m2": -6.59, "asymmetry": 0.93, "isotope": "93Nb", "quadrupole_coupling_size_MHz": 51.0, "highest_NQR_line_MHz": 7.86}, "Nb4": {"Vzz_1e21_V_per_m2": -1.93, "asymmetry": 0.17, "isotope": "93Nb", "quadrupole_coupling_size_MHz": 14.9, "highest_NQR_line_MHz": 2.48}, "Nb5": {"Vzz_1e21_V_per_m2": 2.29, "asymmetry": 0.11, "isotope": "93Nb", "quadrupole_coupling_size_MHz": 17.7, "highest_NQR_line_MHz": 2.95}, "Al": {"Vzz_1e21_V_per_m2": -0.17, "asymmetry": 0.0, "Vzz_axis": "along c", "isotope": "27Al", "quadrupole_coupling_size_MHz": 0.598, "highest_NQR_line_MHz": 0.179}, "Sn": {"Vzz_1e21_V_per_m2": -0.05, "asymmetry": 0.0}}}, "ground_state": {"method": "r²SCAN", "program": "dft", "energy_above_hull_meV_per_atom": 55, "magnetic_order": "none"}, "notes_on_the_results": {"notes": ["By Löwdin's projections, Al's p orbital along the axis of Vzz holds 0.82 electrons, and the two across it 0.82 each on average. These counts move charge from anions to cations, so they compare only between sites with like neighbours, and to about 0.03 electron. In our tests an imbalance of under 0.2 electron followed the gradient poorly.", "At Nb1, Nb2, Nb3, Nb4, Nb5 and Sn, a coarser mesh of k-points may change the gradient by up to a quarter, or by 0.04 × 10²¹ V/m² where it is small.", "Where the asymmetry is near 1, Vzz's sign and axis say little."]}, "run_times": {"this_property": ["r²SCAN single point with electric field gradients (16 atoms, 640 k-points): 9 s on 16 vCPUs (AMD EPYC).", "r²SCAN single point with electric field gradients (16 atoms, 320 k-points): 46 s on 4 vCPUs (Intel Xeon).", "r²SCAN single point (16 atoms, 686 k-points): 15 s on 16 vCPUs (AMD EPYC).", "Together these used 9.5 vCPU-minutes."]}}